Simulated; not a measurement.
{"formula": "NaSc2UO6", "space_group": "R3", "property": "refractive index and optical absorption", "method": {"name": "r²SCAN+U by independent particles, moved to HSE06's gap, without excitons, local fields, phonons or spin–orbit coupling", "program": "dft", "known_error": "We have no test on magnets, and in our tests on 54 other crystals with direct gaps over 1.2 eV, it missed the refractive index measured below the gap by 3% on average."}, "notes": ["In a magnet one shift for all transitions is crude, and those within an ion's own shell, which colour many such crystals, are missing. With uranium, spin–orbit coupling could lower the edge by anything from almost nothing to about 1.2 eV, and no value from this spectrum is corrected for that. If p, d or f levels of uranium form a band edge, spin–orbit coupling mixes them, which can brighten a weak or forbidden transition, though not one that parity forbids. r²SCAN+U misplaces the f levels of uranium, so the transitions from or to them are unreliable.", "Spin–orbit coupling, which is left out, splits a partly filled f shell, and may change the gap and this spectrum markedly.", "The onsets share the error of HSE06's gap. We have no test on such magnets, and in our tests on four magnetic dioxides of actinides HSE06 missed the measured gap by 0.3 eV on average.", "Coordinates of k are in the reciprocal axes of the conventional cell.", "The remaining notes are on the crystal's structure and ground state.", "The ground state's moments on uranium are the spins alone, without the orbital moments that spin–orbit coupling brings. The real moments on uranium, and their order, may be quite different, or they may vanish.", "In our tests on UO₂, CeO₂ and CeF₃, the gap in r²SCAN+U was about 1 to 3 eV too narrow (against the measured gaps in Chen and Kaltsoyannis, J. Phys. Chem. C 126, 11426, 2022; Lukens et al., Chemical Science, 2023; and Itoh et al., Journal of Luminescence, 2009).", "With spin–orbit coupling a gap in r²SCAN+U is usually too narrow, so it needn't be nearer the real one than the gap without.", "r²SCAN+U can choose the wrong magnetic order, or give one to a crystal that really has none."], "structure": {"cell": {"a": 5.573, "c": 14.515}, "sites": [["Na", "3a", 0, 0, 0], ["Sc", "3a", 0, 0, 0.2193], ["Sc", "3a", 0, 0, 0.7277], ["U", "3a", 0, 0, 0.5165], ["O", "9b", 0.034, 0.343, 0.7936], ["O", "9b", 0.0844, 0.7217, 0.2846]], "relaxed_in": "r²SCAN+U (U = 1 eV on uranium)", "starting_structure": "a calculated one from the Alexandria database"}, "values": {"refractive_index_at_long_wavelengths": 1.99, "electronic_permittivity": 3.98, "refractive_index_at_589_nm": 2.04, "refractive_index_at_589_nm_by_polarisation": {"across c": 2.05, "along c": 2.01}, "birefringence_at_long_wavelengths": 0.036, "birefringence_at_589_nm": 0.038, "abbe_number": 31, "onset_of_direct_absorption_at_1_per_μm_eV": 3.86, "onset_above_band_gap_eV": 0.03, "onset_of_direct_absorption_at_10_per_μm_eV": 5.34, "direct_absorption_at_589_nm_per_μm": 0, "efficiency_of_an_ideal_solar_cell_0.5_μm_thick_by_direct_absorption_percent": 0.1}, "ground_state": {"method": "r²SCAN+U", "program": "dft", "energy_above_hull_meV_per_atom": 78, "magnetic_order": "ferromagnetic"}, "notes_on_the_results": {"notes": ["Every transition is moved up by 1.35 eV, which makes the least direct gap 3.86 eV, as in HSE06. The band gap in HSE06 is 3.83 eV, and without phonons nothing is absorbed between the two.", "The transition across r²SCAN+U's least direct gap, at a point near k = (0.42, −0.24, 0.88), is weak: its Kane energy 2|p|²/m is 0.02 eV, as a mean over polarisations (0.01 across c and 0.04 along c). No transition at that point up to 3.0 eV higher has a mean Kane energy of 1 eV.", "The polarisations' onsets lie close together: their spread, from where one reaches 1 per μm to where all do, is 0.02 eV.", "Up to 11 eV, the mean ε₂, smoothed by 0.1 eV, has peaks of 0.29 at 4.1 eV, 4.5 at 6.0 eV, 5.0 at 8.1 eV and 5.1 at 10.4 eV."]}, "run_times": {"this_property": ["HSE06 single point with band energies, 2 runs (10 atoms, 4×4×4 k-mesh, bands at 3 k-points, spin-polarised): 95 s to 1.9 min each on 16 vCPUs (Intel Xeon).", "PBEsol+U single point, 2 runs (10 atoms, 25 k-points, spin-polarised): 6 to 7 s each on 4 vCPUs (Intel Xeon).", "PBEsol+U search for the lowest filling of the orbitals (10 atoms, 25 k-points, spin-polarised, light settings): 10 s on 4 vCPUs (Intel Xeon).", "r²SCAN+U single point with independent-particle optics, 2 runs (10 atoms, 400 k-points, spin-polarised): 75 s (1 k-point for the optics, 38 empty bands) and 5.1 min (52 empty bands, k·p interpolation between the k-points) on 16 vCPUs (Intel Xeon).", "Together these used 2.7 vCPU-hours."]}}